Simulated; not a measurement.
{"formula": "YMg2SnN", "space_group": "P4/mmm", "property": "relaxed structure and formation energy", "method": {"name": "r²SCAN", "program": "dft", "known_error": "On compounds other than oxides and halides in our tests, it missed measured formation enthalpies by 0.06 eV per atom and volumes by 1.6% on average. Its competing phases and elements may have used any of our builds. Put on one zero, their energies agreed within 0.13 meV per atom in nine of ten, but about one magnetic run in fifty ended in another state."}, "notes": ["A learned potential took the relaxation's first steps, and DFT finished it. No distortion of lower symmetry was looked for, except any that an order of spins or orbitals brings, so the crystal may be unstable against one.", "The values with spin–orbit coupling rest on a further run, with no atom moved. All the others leave it out.", "The hull is built from a list of measured and predicted phases of these elements, in the same method. Most of those were relaxed by a learned potential and then loosely by DFT, which in a few left the potential's cell as it was.", "In our tests the cohesive energies of 22 transition metals missed by 0.4 eV per atom on average, and a compound carries its elements' errors in proportion.", "The states at the Fermi level are averaged over about 0.1 eV.", "Our list of phases has no other structure of this formula, so none was compared."], "caution": "Some of these results are doubtful; see the notes after them.", "structure": {"cell": {"a": 4.414, "c": 4.745}, "sites": [["Y", "1a", 0, 0, 0], ["Mg", "2e", 0, 0.5, 0.5], ["Sn", "1c", 0.5, 0.5, 0], ["N", "1b", 0, 0, 0.5]], "relaxed_in": "r²SCAN", "before_relaxation": {"source": "a calculated one from the Alexandria database", "space_group": "P4/mmm", "cell": {"a": 4.435, "c": 4.782}, "sites": [["Y", "1a", 0, 0, 0], ["Mg", "2e", 0, 0.5, 0.5], ["Sn", "1c", 0.5, 0.5, 0], ["N", "1b", 0, 0, 0.5]]}}, "values": {"formation_energy_eV_per_atom": -0.894, "energy_above_hull_meV_per_atom": 46, "cohesive_energy_eV_per_atom": 4.01, "band_gap_eV": 0.0, "states_at_fermi_level_per_eV_per_atom": 0.04, "unenhanced_sommerfeld_coefficient_mJ_per_K2_per_mol_of_atoms": 0.1, "density_g_per_cm3": 4.85, "volume_Å3_per_atom": 18.49, "magnetic_order": "none", "formation_energy_with_spin_orbit_eV_per_atom": -0.896, "band_gap_with_spin_orbit_eV": 0.0, "states_at_fermi_level_with_spin_orbit_per_eV_per_atom": 0.03, "dimensions_of_bonding": 3, "is_polar": false, "nearest_neighbours_Å": {"Mg–N": 2.21, "Y–N": 2.37, "Y–Sn": 3.12}, "neighbours": {"Y": "2 N at 2.37 Å (180° apart), 4 Sn at 3.12 Å and 8 Mg at 3.24 Å", "Mg": "2 N at 2.21 Å (180° apart), 4 Mg at 3.12 Å, 4 Y at 3.24 Å and 4 Sn at 3.24 Å", "Sn": "4 Y at 3.12 Å and 8 Mg at 3.24 Å [cuboctahedron]", "N": "4 Mg at 2.21 Å and 2 Y at 2.37 Å [NMg₄Y₂ octahedron]"}, "lowest_mixture_of_other_formulas": [{"formula": "Mg2Sn", "space_group": "Fm-3m", "share_of_atoms": 0.6, "formation_energy_eV_per_atom": -0.26, "structure_is_from": "the Materials Project"}, {"formula": "YN", "space_group": "Fm-3m", "share_of_atoms": 0.4, "formation_energy_eV_per_atom": -1.959, "structure_is_from": "the Materials Project"}], "energy_above_that_mixture_meV_per_atom": 46}, "notes_on_the_results": {"notes": ["The formation energy is relative to hcp Y (ferromagnetic in r²SCAN, unlike the real metal; the moments lower that metal by about 40 meV per Y atom), hcp Mg, grey Sn and N₂ molecules.", "No moments survive from a start with parallel spins.", "It has no gap, as the valence and conduction bands overlap, by at least 0.22 eV.", "With spin–orbit coupling it has no gap, as the valence and conduction bands overlap by at least 0.10 eV. Without it there is none, as they overlap by at least 0.22 eV. The two overlaps come from different k-points, so a change in them needn't all be the coupling's.", "Its bands, in r²SCAN, touch or overlap only slightly, and that functional can close a real gap."]}, "run_times": {"relaxation_and_ground_state": ["The learned potential PET-MAD, first guess at the structure, which DFT may not use (5 atoms): 12 s on 4 vCPUs (AMD EPYC).", "r²SCAN single point, 4 runs (5 atoms): from 5 s (320 k-points, light settings) to 8 s (896 k-points) on 4 vCPUs (AMD EPYC), summing to 28 s.", "r²SCAN relaxation (5 atoms, 392 k-points, 4 steps): 6 s on 4 vCPUs (AMD EPYC).", "r²SCAN single point with band energies, 3 runs (5 atoms, 490 k-points): from 6 s (bands at 7 k-points) to 12 s (bands at 228 k-points) on 4 vCPUs (AMD EPYC), summing to 26 s.", "r²SCAN single point with band energies (5 atoms, 490 k-points, bands at 693 k-points): 7 s on 16 vCPUs (AMD EPYC).", "r²SCAN single point with density of states (5 atoms, 216 k-points, 1,728-point k-mesh for the density of states): 9 s on 4 vCPUs (AMD EPYC).", "r²SCAN+SOC single point with density of states (5 atoms, 216 k-points, 1,728-point k-mesh for the density of states): 11 s on 16 vCPUs (AMD EPYC).", "r²SCAN+SOC single point with band energies (5 atoms, 216 k-points, bands at 10 k-points): 7 s on 4 vCPUs (AMD EPYC).", "Together these used 11 vCPU-minutes."]}}